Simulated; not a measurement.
{"what": "Modifying a surface, as before an etch: added Cl, on bare Ir(100)", "coverage": "4 Cl atoms in the cell, which is 3.4 per nm², or 1/4 for each (1×1) cell of the unreconstructed face", "series": "The coverage changes, through 1, 4, 8, 12, 16 and 24 in the cell.", "method": "Plane-wave PAW DFT in our DFT code, with a smooth cutoff centred on 570 eV, a Γ-centred 3×3 mesh, a dipole correction, and Gaussian smearing of 0.2 eV, extrapolated to zero. Slabs and gases were relaxed in r²SCAN+rVV10. RPBE and rev-vdW-DF2 are single points on the r²SCAN+rVV10 structures and lattice, and of those only rev-vdW-DF2 has dispersion. The cell keeps the untreated lattice, so a modified layer can be strained. Energies have no zero-point, thermal or spin–orbit terms, and none is a barrier. Each slab's energy had a search for lower electronic states, spin-polarised ones included. Each gas is the lowest of a few shapes, in each functional's own lowest spin, which needn't be the measured ground state.", "starting_surface": "Ir₈₀, over 117.6 Å². The slab was cut from the bulk crystal, with 5 atomic layers. The lowest 2 are held at the bulk's places. It lacks any reconstruction that needs a larger cell or another number of atoms, which the real clean face can have.", "search": "Basin hopping with short anneals, on the learned potentials PET-MAD-XS and PET-MAD-S (1.6), which have no spin, tried 9,431 structures, with the added atoms on the surface, in its bonds and beneath it. From the lowest, 400 more were tried on another learned potential. The lowest structures with other added elements were also tried here, first on a learned potential. The surface's own atoms could move, but none was added or lost. A structure didn't count if a molecule had come off, if two like added atoms had bonded, if one lay among the held atoms, or if it stood over 6 Å above the starting top. DFT calculated 20 of them and relaxed 11, with PET-MAD-S choosing the optimiser's steps. DFT ranked them without spin, apart from the few that had a search for lower states. The lowest in this cell needn't be the real surface's form, nor one that it can reach.", "known_errors": "This kind's check against measurements passed for structures, and missed for energies and levels. In r²SCAN+rVV10, 25 bond lengths of adatoms on metals, Si and Ge were off by a mean 1.3% (0.03 Å), and the commonest site was right in all 30 layers, though for I on Ni(100) the lowest structure was a rebuilt one, and not the measured overlayer. It overbound H, O, Cl and I on metals by a mean 12% of the bond to the free atom (0.41 eV in 14 cases, against a mark of 8%), and by 28% in the four with a halogen. On those 14, rev-vdW-DF2 erred by 12% and RPBE by 5%. They take the lowest calculated coverage, which can be below the measured one. In r²SCAN+rVV10, eight changes of a work function, ionisation energy or electron affinity were off by a mean 38% (0.51 eV, against a mark of 25%), and 11 of 12 measured signs were right. The largest error was 87% (2.6 eV), for O on diamond, where the search found a rebuilt layer that the real surface needn't have. Against nine measured enthalpies of reactions among main-group gases, the bare electronic energies were off by a mean 2% (0.16 eV) in r²SCAN+rVV10, 8% in RPBE, 5% in rev-vdW-DF2 and 2% in HSE06. Against four of tungsten's fluorides, which also lack spin–orbit coupling, r²SCAN+rVV10 overbound by a mean 7% (0.9 eV). Removal energies haven't been checked against measurements, and aren't etch rates. They can jump by several eV between coverages, with how well the hole heals. Of about 1,600 whose remaining atoms another calculation also reached, a fifth were over 10% lower with the rest in its lowest known form. RPBE's removal energies can be far below the others'. In one test each on Si, TiN and HfO₂, relaxing the slabs in RPBE at its own volume raised them by 1, 5 and 19% (up to 0.65 eV), which closed under a fifth of that difference. A second search, twice as hard and from another seed, ended over 0.05 eV a cell above or below the first in 3 of 78 plain overlayers, and in 33 of 76 rebuilt layers. Those 33 differed by a median 3% of the mean reaction energy (0.04 eV), and four by over 10%. On the same structures and one k-point, VASP differed from our DFT code by a mean 0.7% in both 173 reaction energies (0.01 eV) and 100 removal energies (0.03 eV).", "lowest_structure_in_r²SCAN+rVV10": "The added atoms lie on the surface, and break none of its back bonds.", "reaction_energies_eV (negative is downhill)": [{"reaction": "1/2 Cl₂(g) → Cl(surface)", "mean_from_the_starting_surface": {"r²SCAN+rVV10": -2.34, "RPBE": -1.59, "rev-vdW-DF2": -2.07}, "methods_on_its_sign": "they agree", "mean_from_1_to_4_in_the_cell": {"r²SCAN+rVV10": -2.34, "RPBE": -1.59, "rev-vdW-DF2": -2.07}}, {"reaction": "Cl(g) → Cl(surface)", "mean_from_the_starting_surface": {"r²SCAN+rVV10": -3.65, "RPBE": -2.89, "rev-vdW-DF2": -3.48}, "methods_on_its_sign": "they agree"}, {"reaction": "HCl(g) → Cl(surface) + 1/2 H₂(g)", "mean_from_the_starting_surface": {"r²SCAN+rVV10": -1.38, "RPBE": -0.69, "rev-vdW-DF2": -1.21}, "methods_on_its_sign": "they agree"}], "taking_off_an_atom": {"about": "The energy to take one atom of the surface into the gas, alone or with ligands from within 5 Å. PET-MAD-S ranked up to 12 unlike atoms that have enough within that reach, mostly with only their own and the nearest others, and DFT relaxed what the easiest of those left behind. That had no further search, so each value is an upper bound on its reaction's energy in this cell. A lone atom was taken from a modified site. Bonds and moves are net changes, since a like atom can drop into the hole. Only these products were tried.", "from_this_surface": [{"leaves_as": "Ir(g)", "its_unpaired_electrons_in_r²SCAN+rVV10": 3, "energy_eV": {"r²SCAN+rVV10": 7.64, "RPBE": 6.54, "rev-vdW-DF2": 7.82}, "methods_on_the_sign": "they agree", "bonds_cut": {"Ir–Ir": 8, "Ir–Cl": 1}, "net_bonds_gained_by_the_rest": {"Ir–Cl": 3}, "atoms_tried": 4, "largest_move_of_the_rest_Å": 1.41}, {"leaves_as": "IrCl₃(g)", "its_unpaired_electrons_in_r²SCAN+rVV10": 2, "energy_eV": {"r²SCAN+rVV10": 8.17, "RPBE": 5.43, "rev-vdW-DF2": 7.63}, "methods_on_the_sign": "they agree", "bonds_cut": {"Ir–Ir": 8, "Ir–Cl": 5}, "its_ligands": "It had 1 of its 3 ligands, and took 2 from other atoms.", "atoms_tried": 4, "largest_move_of_the_rest_Å": 0.14, "with_the_rest_in_its_lowest_known_form": {"about": "Another calculation reached a lower structure of the remaining atoms, by taking Ir off the surface with added Cl (1 in the cell). Getting there from this one may take several hops, which weren't calculated.", "energy_eV": {"r²SCAN+rVV10": 7.88, "RPBE": 5.19, "rev-vdW-DF2": 7.35}}}], "from_the_starting_surface": [{"leaves_as": "Ir(g)", "its_unpaired_electrons_in_r²SCAN+rVV10": 3, "energy_eV": {"r²SCAN+rVV10": 8.32, "RPBE": 7.08, "rev-vdW-DF2": 8.44}, "methods_on_the_sign": "they agree", "bonds_cut": {"Ir–Ir": 8}, "atoms_tried": 1, "largest_move_of_the_rest_Å": 0.06}]}, "the_modified_layer": {"about": "All in r²SCAN+rVV10, as means over each group. For the surface's own atoms, two numbers are the values before and after the modification. Bonds are judged by distance. A back bond joins two of the starting surface's atoms, other than H and terminal groups, and counts as broken once it's 25% longer or another atom has gone into it. ICOHP (more negative for a stronger covalent bond, and not a bond energy) and the bond order ICOBI come from our DFT code's own, still provisional projection, and compare only between bonds of the same elements. Bader's charges are left out where their basins are in doubt. Löwdin's depend on the projection, and show only trends.", "added_atoms": [{"atoms": "4 Cl, bonded to 2 Ir", "height_over_those_Å": 1.91, "Bader_charge_e": -0.38, "Löwdin_charge_e": -0.21, "Cl–Ir": {"length_Å": 2.382, "ICOHP_eV": -2.52, "ICOBI": 0.36}}], "lowest_and_highest_added_atom_over_the_starting_top_Å": [1.97, 1.98], "mean_distance_to_the_nearest_like_added_atom_Å": {"Cl": 3.91}, "the_surface's_atoms": [{"atoms": "8 Ir, bonded to 1 Cl of the added atoms", "rise_Å": 0.06, "Bader_charge_e": [-0.06, 0.12], "change_of_Löwdin_charge_e": 0.11, "back_bonds_an_atom": {"before": 8.0, "kept": 8.0}, "kept_back_bonds": {"to": "Ir", "length_Å": [2.673, 2.704], "ICOHP_eV": [-1.62, -1.49], "ICOBI": [0.297, 0.271]}}], "broken_back_bonds_in_the_cell": 0}, "levels_eV": {"work_function_before_and_after": {"r²SCAN+rVV10": [5.73, 5.52], "RPBE": [5.4, 5.22], "rev-vdW-DF2": [5.8, 5.56]}, "its_change": {"r²SCAN+rVV10": -0.21, "RPBE": -0.18, "rev-vdW-DF2": -0.25}}, "other_structures": {"others_that_r²SCAN+rVV10_relaxed_to_within_0.01_to_0.2_eV_a_cell": 4, "some_with_other_sites_or_bonds (which needn't be the next lowest)": [{"r²SCAN+rVV10_energy_above_this_one_eV_a_cell": 0.36, "added_atoms": "4 Cl bonded to 2 Ir. Broken bonds of the surface's own: 8. New ones: 4."}]}, "structure": {"about": "Relaxed in r²SCAN+rVV10, in Cartesian Å, and without its 32 deepest atoms.", "cell": [[10.844, 0.0, 0.0], [0.0, 10.844, 0.0], [0.0, 0.0, 27.0]], "added": ["Cl 10.82 4.10 11.56", "Cl 1.28 8.14 11.56", "Cl 4.14 5.44 11.55", "Cl 8.13 1.29 11.55"], "others": ["Ir 4.09 3.99 9.66", "Ir 6.70 1.35 9.65", "Ir 1.36 9.57 9.65", "Ir 4.10 6.85 9.64", "Ir 9.41 4.09 9.64", "Ir 1.40 4.04 9.64", "Ir 9.55 1.33 9.64", "Ir 1.34 6.75 9.62", "Ir 4.05 1.33 9.58", "Ir 1.38 1.35 9.57", "Ir 4.09 9.51 9.57", "Ir 6.78 4.08 9.56", "Ir 6.77 9.46 9.56", "Ir 9.46 9.47 9.55", "Ir 6.80 6.79 9.55", "Ir 9.46 6.80 9.55", "Ir 2.69 5.43 7.81", "Ir 2.71 2.73 7.79", "Ir 5.43 2.71 7.79", "Ir 10.83 2.70 7.79", "Ir 0.01 5.43 7.78", "Ir 2.72 8.12 7.78", "Ir 10.84 10.84 7.78", "Ir 8.14 2.71 7.78", "Ir 5.41 5.41 7.77", "Ir 5.43 0.01 7.76", "Ir 0.01 8.14 7.76", "Ir 8.13 0.01 7.76", "Ir 2.71 10.83 7.76", "Ir 5.41 8.12 7.76", "Ir 8.15 5.41 7.76", "Ir 8.13 8.14 7.74", "Ir 1.36 6.77 5.85", "Ir 6.77 4.06 5.84", "Ir 1.36 4.07 5.84", "Ir 9.49 9.49 5.84", "Ir 9.49 1.36 5.84", "Ir 9.50 6.77 5.84", "Ir 4.06 6.78 5.84", "Ir 1.35 1.36 5.84", "Ir 9.49 4.06 5.83", "Ir 4.06 9.49 5.83", "Ir 6.78 9.50 5.83", "Ir 6.77 6.78 5.83", "Ir 6.78 1.35 5.82", "Ir 4.06 4.07 5.82", "Ir 4.07 1.36 5.82", "Ir 1.36 9.49 5.82"]}, "run_times": ["r²SCAN+rVV10 relaxation of the starting surface in our DFT code, with other functionals' single points (80 atoms): 6,289 s on 16 vCPUs (Intel Xeon).", "r²SCAN+rVV10 relaxations of a gas in our DFT code, with other functionals' single points, 6 runs (1 to 4 atoms): 29 to 1,670 s each on 8 vCPUs (AMD EPYC).", "relaxations with the treatment undone, on the learned potential PET-MAD-S (1.6): 24 s on 32 vCPUs (AMD EPYC).", "r²SCAN+rVV10 relaxations of the surfaces that products leave behind, in our DFT code, with other functionals' single points, 2 runs (79 to 83 atoms): 1,375 to 2,787 s each on 32 vCPUs (Intel Xeon).", "basin hopping on the learned potentials PET-MAD-XS and PET-MAD-S (1.6), 2 runs (84 atoms): 714 to 1,301 s each on 16 vCPUs (AMD EPYC, Intel Xeon).", "random changes to structures, with no calculation, 2 runs: 6 to 7 s each on 4 vCPUs (Intel Xeon).", "relaxations with a learned potential, and not DFT, 3 runs (84 atoms): 1 to 9 s each on one shared H100.", "r²SCAN+rVV10 relaxations of a coverage's candidates in our DFT code, with other functionals' single points (84 atoms): 4,129 s on 32 vCPUs (Intel Xeon)."]}